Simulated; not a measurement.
{"formula": "CaCo2Mn4O12", "space_group": "C2", "property": "refractive index and optical absorption", "method": {"name": "r²SCAN+U+rVV10 by independent particles, moved to HSE06's gap, without excitons, local fields, phonons or spin–orbit coupling", "program": "dft", "known_error": "In our test on pyrite, in which so large a shift was set by d levels, this method put the edge of absorption over 1 eV too high."}, "notes": ["In a magnet one shift for all transitions is crude, and those within an ion's own shell, which colour many such crystals, are missing. Local fields would lower the index and the absorption most for light polarised perpendicular to its layers. In our tests on four layered semiconductors, that index less the one within the layers was 0.2 to 0.6 too high, so a large birefringence may be half the real one, and a small one many times too small or of the wrong sign.", "The onsets share the error of HSE06's gap. In our tests on 44 magnetic insulators of 3d metals, HSE06 missed the measured gap, mostly an edge of absorption, by 0.7 eV on average, and was usually too wide.", "Coordinates of k are in the reciprocal axes of the conventional cell.", "The remaining notes are on the crystal's structure and ground state.", "In our tests on oxides, the gap in r²SCAN with a U missed measured ones by 0.5 eV on average, and was about as often too wide as too narrow.", "r²SCAN+U+rVV10 can choose the wrong magnetic order, or give one to a crystal that really has none."], "caution": "Some of these results are doubtful; see the notes after them.", "values": {"refractive_index_at_long_wavelengths": 2.31, "electronic_permittivity": 5.36, "refractive_index_at_589_nm": 2.43, "refractive_index_at_589_nm_by_polarisation": {"perpendicular to the ab plane": 2.14, "along b": 2.55, "along a": 2.57}, "birefringence_at_long_wavelengths": 0.367, "birefringence_at_589_nm": 0.423, "abbe_number": 15, "onset_of_direct_absorption_at_1_per_μm_eV": 3.56, "onset_above_band_gap_eV": 0.22, "onset_of_direct_absorption_at_10_per_μm_eV": 3.85, "direct_absorption_at_589_nm_per_μm": 0, "efficiency_of_an_ideal_solar_cell_0.5_μm_thick_by_direct_absorption_percent": 1.0}, "structure": {"cell": {"a": 8.488, "b": 4.894, "c": 10.087, "beta": 98.64}, "sites": [["Ca", "2a", 0, -0.0064, 0], ["Co", "4c", 0.2101, 0.1558, 0.2733], ["Mn", "4c", 0.0435, 0.6535, 0.2781], ["Mn", "4c", 0.1239, 0.1556, 0.722], ["O", "4c", 0.0235, 0.3198, 0.1728], ["O", "4c", 0.0599, 0.9887, 0.3695], ["O", "4c", 0.1065, 0.4888, 0.63], ["O", "4c", 0.1382, 0.8256, 0.8278], ["O", "4c", 0.1898, 0.8208, 0.1728], ["O", "4c", 0.2268, 0.4889, 0.37]], "relaxed_in": "r²SCAN+U+rVV10 (U = 2.3 eV on Co and 1.7 eV on Mn)", "starting_structure": "a calculated one from the Alexandria database"}, "ground_state": {"method": "r²SCAN+U+rVV10", "program": "dft", "energy_above_hull_meV_per_atom": 58, "magnetic_order": "ferromagnetic", "kind_of_order_is_decided_in_this_method": false}, "notes_on_the_results": {"notes": ["The shift to HSE06's gap, of 1.24 eV, is probably set by d or f levels. It would then be false for the other transitions, and this spectrum far from the real one.", "Every transition is moved up by 1.24 eV, which makes the least direct gap 3.52 eV, as in HSE06. The band gap in HSE06 is 3.34 eV, and without phonons nothing is absorbed between the two.", "The transition across r²SCAN+U+rVV10's least direct gap, at a point near k = (0, 0.45, 0), is weak: its Kane energy 2|p|²/m is 0.12 eV, as a mean over polarisations. The first transition at that point whose mean Kane energy is 1 eV or more lies 1.20 eV higher.", "The polarisations' onsets lie close together: their spread, from where one reaches 1 per μm to where all do, is 0.07 eV.", "Up to 11 eV, the mean ε₂, smoothed by 0.1 eV, has peaks of 7.6 at 4.7 eV, 8.5 at 5.7 eV and 7.9 at 6.5 eV.", "If this gap lies between the filled and the empty d levels of Co, HSE06 may overstate it, since in pyrite it sets such levels over 1 eV farther apart than GW does (Zhang and Jiang, 2021, Front. Chem. 9, 747972). The onsets would then be too high, and the index too low.", "The remaining notes are on the crystal's structure and ground state.", "The magnetic order is undecided, since the lowest states are too close to rank with confidence."]}, "run_times": {"this_property": ["HSE06 single point with band energies (19 atoms, 50 k-points, bands at 12 k-points, spin-polarised): 95 s on 16 vCPUs (AMD EPYC).", "r²SCAN+U+rVV10 single point with independent-particle optics (19 atoms, 200 k-points, 100-point k-mesh for the optics, 178 bands, k·p interpolation between the k-points, spin-polarised): 2.0 min on 16 vCPUs (AMD EPYC).", "r²SCAN+U+rVV10 single point with independent-particle optics (19 atoms, 200 k-points, 1 k-point for the optics, 61 empty bands, spin-polarised): 3.4 min on 16 vCPUs (AMD EPYC).", "Together these used 1.9 vCPU-hours."]}}